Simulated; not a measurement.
{"formula": "SrCu2O2", "space_group": "I4_1/amd", "property": "relaxed structure and ground state", "method": {"name": "rVV10", "program": "VASP 6.6.1", "in_general": "The crystal is relaxed with density functional theory in VASP, a plane-wave PAW code, using rVV10, a nonlocal van der Waals functional, with spin. DFT starts from a learned potential's guess (PET-MAD or PET-OMat) where that lies near the starting structure, and from the starting structure too where the guess goes far. A few collinear magnetic orders are tried wherever a moment survives, and the relaxation keeps the starting symmetry unless such an order lowers it. All this is at 0 K, for perfectly ordered crystals, without zero-point energy, spin–orbit coupling or a Hubbard U. VASP gives the energies, forces and stresses, and our own optimiser moves the atoms and the cell, with the stress corrected for the finite cutoff."}, "structure": {"origin_choice": 2, "cell": {"a": 5.537, "c": 9.89}, "sites": [["Sr", "4a", 0, 0.75, 0.125], ["Cu", "8d", 0, 0, 0.5], ["O", "8e", 0, 0.25, 0.1239]], "relaxed_in": "rVV10", "starting_structure": "a calculated one from the Materials Project", "before_relaxation": {"space_group": "I4_1/amd", "origin_choice": 2, "cell": {"a": 5.451, "c": 9.829}, "sites": [["Sr", "4a", 0, 0.75, 0.125], ["Cu", "8d", 0, 0, 0.5], ["O", "8e", 0, 0.25, 0.1248]]}}, "values": {"volume_Å3_per_atom": 15.16, "density_g_per_cm3": 5.4, "formation_energy_eV_per_atom": -1.539, "band_gap_eV": 1.77, "least_direct_gap_eV": 1.77, "magnetic_order": "none"}, "notes_on_the_results": {"notes": ["Relaxed SrCu₂O₂: space group I4_1/amd, 10 atoms in the primitive cell, 15.16 Å³ per atom, 5.40 g/cm³", "Neighbours: Sr has 6 O (2 at 2.46 and 4 at 2.77 Å, the nearest two 180° apart) [SrO₆ octahedron, uneven bonds]. Cu has 2 O at 1.86 Å (180° apart) and 2 Cu at 2.77 Å. O has 2 Cu at 1.86 Å (96° apart) and 3 Sr (1 at 2.46 and 2 at 2.77 Å). The shortest Sr–Cu distance is 3.33 Å and Sr–Sr 3.71 Å.", "Formation energy: −1.539 eV per atom, from fcc Sr (space group Fm-3m), fcc Cu (space group Fm-3m) and O₂ molecules.", "Magnetism: no moments survive from a start with parallel spins.", "Band gap (rVV10): 1.77 eV, direct, at Γ."]}, "run_times": {"this_calculation": ["VASP, rVV10 single point, 2 runs (10 atoms): 48 s (32 k-points, spin-polarised, light settings) and 71 s (147 k-points) on 16 vCPUs.", "The learned potential PET-OMat, finite-difference Hessian to precondition DFT's relaxation (10 atoms): 8 s on 4 vCPUs (Intel Xeon).", "VASP, rVV10 relaxation (10 atoms, 32 k-points, 3 steps): 2.4 min on 16 vCPUs (AMD EPYC).", "VASP, rVV10 single point with band energies (10 atoms, 75 k-points, bands at 64 k-points): 85 s on 16 vCPUs (AMD EPYC).", "Together these used 94 vCPU-minutes."]}}